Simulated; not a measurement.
{"formula": "Y2AuGa", "space_group": "P2_1/m", "property": "electric field gradients and quadrupole couplings", "method": {"name": "r²SCAN", "program": "dft", "known_error": "These runs use's own PAW data, which differ from the ground state's."}, "notes": ["The gradients are for atoms at rest. Vzz is the tensor's principal value of largest size. A coupling is the size of eQVzz/h, for the isotope's tabulated quadrupole moment Q (Stone, IAEA, INDC(NDS)-0833, 2021). A site's number counts its element's sites in the structure's order.", "Spin–orbit coupling is left out, which can move the gradients at and beside Au. In our tests it moved some heavy elements' by next to nothing, and Bi's in Bi₂Se₃ by over half."], "caution": "Some of these results are doubtful; see the notes after them.", "structure": {"cell": {"a": 5.887, "b": 4.441, "c": 7.781, "beta": 109.65}, "sites": [["Y", "2e", 0.2159, 0.25, 0.4353], ["Y", "2e", 0.2222, 0.25, 0.9216], ["Au", "2e", 0.6507, 0.25, 0.2906], ["Ga", "2e", 0.6714, 0.25, 0.7918]], "relaxed_in": "r²SCAN", "starting_structure": "a calculated one from the Alexandria database"}, "values": {"sites": {"Y1": {"Vzz_1e21_V_per_m2": 1.14, "asymmetry": 0.01}, "Y2": {"Vzz_1e21_V_per_m2": 0.82, "asymmetry": 0.21}, "Au": {"Vzz_1e21_V_per_m2": 32.2, "asymmetry": 0.16, "Vzz_axis": "along c", "isotope": "197Au", "quadrupole_coupling_size_MHz": 426, "highest_NQR_line_MHz": 214}, "Ga": {"Vzz_1e21_V_per_m2": -3.07, "asymmetry": 0.98, "isotope": "69Ga", "quadrupole_coupling_size_MHz": 12.7, "highest_NQR_line_MHz": 7.28}}}, "ground_state": {"method": "r²SCAN", "program": "dft", "energy_above_hull_meV_per_atom": 31, "magnetic_order": "none"}, "notes_on_the_results": {"notes": ["By Löwdin's projections in the DFT code, Au's d orbitals hold 9.52 electrons, and dxy + dx²−y² − (dxz + dyz)/2 − dz² is −0.03, with z along the axis of Vzz. These counts move charge from anions to cations, so they compare only between sites with like neighbours, and to about 0.03 electron. A positive imbalance makes Vzz more positive, but uneven p orbitals, which aren't counted, often outweigh it.", "The gradient at Au is less sure than the known error says. Those of linear gold(I) were 11 to 38% too small, and those of square-planar gold(III) up to 1.9 mm/s off, most of all where the measured one is near zero.", "At Y1, Y2 and Ga, a coarser mesh of k-points may change the gradient by up to a quarter, or by 0.04 × 10²¹ V/m² where it is small.", "Where the asymmetry is near 1, Vzz's sign and axis say little."]}, "run_times": {"this_property": ["r²SCAN single point with electric field gradients (8 atoms, 2,080 k-points): 62 s on 16 vCPUs (Intel Xeon).", "r²SCAN single point with electric field gradients on a coarser k-mesh as a check (8 atoms, 972 k-points): 89 s on 4 vCPUs (Intel Xeon).", "r²SCAN single point (8 atoms, 490 k-points): 13 s on 16 vCPUs (AMD EPYC).", "Together these used 26 vCPU-minutes."]}}